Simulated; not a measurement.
{"formula": "MnTl2SnPo4", "space_group": "I-42m", "property": "altermagnetism and spin splitting", "method": {"name": "r²SCAN+rVV10", "program": "dft", "known_error": "Its classing of a given order agreed with a second analysis for all 137 antiferromagnets in our tests, so it is as sure as the calculated order and structure."}, "notes": ["In the calculated order, spins are opposed in all of the Mn–Mn pairs at 7.11 Å and in none at 7.17 Å. The real crystal's pattern can be another.", "The values leave out spin–orbit coupling.", "The remaining notes are on the crystal's structure and ground state.", "Nearly all the compounds of Po from which the hull is built are copies of like elements' compounds, so a missing competing phase is likelier than usual.", "The ground state's band edges weren't searched for again with spin–orbit coupling, so its gap with that may be too wide. The ground state's two gaps alone don't show whether spin–orbit coupling has inverted the bands.", "Without spin–orbit coupling, the gap in r²SCAN+rVV10 of a compound of Pb, Bi or Po can be far wider than the real one, as it is in PbTe and Bi₂Te₃.", "With spin–orbit coupling a gap in r²SCAN+rVV10 is usually too narrow, unless the bands are inverted, so it needn't be nearer the real one than the gap without.", "r²SCAN+rVV10 can choose the wrong magnetic order, or give one to a crystal that really has none."], "values": {"is_altermagnet": false, "largest_spin_moment_within_a_sphere_μB": 4.44}, "structure": {"cell": {"a": 8.683, "c": 7.166}, "sites": [["Mn", "2a", 0, 0, 0], ["Tl", "4c", 0, 0.5, 0], ["Sn", "2b", 0, 0, 0.5], ["Po", "8i", 0.1826, 0.1826, 0.2472]], "relaxed_in": "r²SCAN+rVV10", "starting_structure": "a calculated one, made by putting other elements into a structure from the Materials Project or the Crystallography Open Database, with its cell estimated from like compounds, by learned potentials and a fit to DFT's volumes"}, "ground_state": {"method": "r²SCAN+rVV10", "program": "dft", "energy_above_hull_meV_per_atom": 0, "magnetic_order": "antiferromagnetic"}, "notes_on_the_results": {"notes": ["It isn't an altermagnet, since a translation takes one spin's atoms to the other's, which makes the two spins' bands the same at every k-point. None of the orders that were searched is one."]}}